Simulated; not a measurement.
{"formula": "Na4MgCdPb2", "space_group": "P-6m2", "property": "relaxed structure and formation energy", "method": {"name": "r²SCAN", "program": "our DFT code", "known_error": "On alloys and other crystals with few anions or none in our tests, it missed measured formation enthalpies by 0.05 eV per atom and volumes by 1.5% on average. Its competing phases and elements may have used any of our builds. Put on one zero, their energies agreed within 0.13 meV per atom in nine of ten, but about one magnetic run in fifty ended in another state."}, "notes": ["A learned potential took the relaxation's first steps, and DFT finished it. No distortion of lower symmetry was looked for, except any that an order of spins or orbitals brings, so the crystal may be unstable against one.", "The hull is built from a list of measured and predicted phases of these elements, in the same method. Most of those were relaxed by a learned potential and then loosely by DFT, which in a few left the potential's cell as it was.", "Without spin–orbit coupling, which lowers free atoms of Tl, Pb, Bi and Po, the cohesive energy is too high.", "A label such as Na1 counts that element's sites, in the structure's order.", "Our list of phases has no other structure of this formula, so none was compared."], "caution": "Some of these results are doubtful; see the notes after them.", "structure": {"cell": {"a": 5.099, "c": 10.134}, "sites": [["Na", "2g", 0, 0, 0.3311], ["Na", "2h", "1/3", "2/3", 0.1682], ["Mg", "1e", "2/3", "1/3", 0], ["Cd", "1f", "2/3", "1/3", 0.5], ["Pb", "1a", 0, 0, 0], ["Pb", "1d", "1/3", "2/3", 0.5]], "relaxed_in": "r²SCAN", "before_relaxation": {"source": "a calculated one from the Open Quantum Materials Database", "space_group": "P-6m2", "cell": {"a": 5.114, "c": 10.089}, "sites": [["Na", "2g", 0, 0, 0.3296], ["Na", "2h", "1/3", "2/3", 0.1686], ["Mg", "1e", "2/3", "1/3", 0], ["Cd", "1f", "2/3", "1/3", 0.5], ["Pb", "1a", 0, 0, 0], ["Pb", "1d", "1/3", "2/3", 0.5]]}}, "values": {"formation_energy_eV_per_atom": -0.246, "energy_above_hull_meV_per_atom": 0, "cohesive_energy_eV_per_atom": 1.84, "band_gap_eV": 0.0, "states_at_fermi_level_per_eV_per_atom": 0.05, "unenhanced_sommerfeld_coefficient_mJ_per_K2_per_mol_of_atoms": 0.11, "density_g_per_cm3": 4.68, "volume_Å3_per_atom": 28.52, "magnetic_order": "none", "formation_energy_with_spin_orbit_eV_per_atom": -0.26, "band_gap_with_spin_orbit_eV": 0.0, "states_at_fermi_level_with_spin_orbit_per_eV_per_atom": 0.05, "dimensions_of_bonding": 3, "is_polar": false, "nearest_neighbours_Å": {"Cd–Pb": 2.94, "Mg–Pb": 2.94, "Na–Pb": 3.36}, "neighbours": {"Na1": "4 Pb (1 at 3.36 and 3 at 3.41 Å), 4 Na (3 at 3.38 and 1 at 3.42 Å) and 3 Cd at 3.41 Å", "Na2": "4 Pb (1 at 3.36 and 3 at 3.40 Å), 4 Na (3 at 3.38 and 1 at 3.41 Å) and 3 Mg at 3.40 Å", "Mg": "3 Pb at 2.94 Å and 6 Na at 3.40 Å", "Cd": "3 Pb at 2.94 Å and 6 Na at 3.41 Å", "Pb1": "3 Mg at 2.94 Å and 8 Na (2 at 3.36 and 6 at 3.40 Å)", "Pb2": "3 Cd at 2.94 Å and 8 Na (2 at 3.36 and 6 at 3.41 Å)"}, "lowest_mixture_of_other_formulas": [{"formula": "Na2MgPb", "space_group": "P6_3/mmc", "share_of_atoms": 0.5, "formation_energy_eV_per_atom": -0.251, "structure_is_from": "the Materials Project"}, {"formula": "Na2CdPb", "space_group": "P6_3/mmc", "share_of_atoms": 0.5, "formation_energy_eV_per_atom": -0.241, "structure_is_by_analogy": true}], "energy_above_that_mixture_meV_per_atom": 0}, "notes_on_the_results": {"notes": ["The values with spin–orbit coupling rest on a further run, with no atom moved. All the others leave it out. In our tests on six compounds, our DFT code and VASP differed by 0.01 eV per atom on average in the coupling's effect on the formation energy. The coupling's change in the states at the Fermi level is only rough, above all near a band's edge, since its tetrahedra aren't corrected for the bands' curvature. The states vary steeply with energy near the Fermi level, so their average can be far from the density at that level itself.", "The states at the Fermi level are averaged over about 0.1 eV. Its bands overlap so little that this average may be what gives it most of them, so they and the Sommerfeld coefficient are only rough.", "The formation energy is relative to bcc Na, hcp Mg, hcp Cd and fcc Pb.", "The Na₂CdPb in the mixture lies 7 meV per atom below a measured form, which is in space group F-43m (COD 7221226).", "No moments survive from a start with parallel spins.", "It has no gap, as the valence and conduction bands overlap, by at least 0.14 eV.", "With spin–orbit coupling it has no gap, as the valence and conduction bands overlap by at least 0.24 eV. Without it there is none, as they overlap by at least 0.14 eV. The two overlaps come from different k-points, so a change in them needn't all be the coupling's.", "Its bands, in r²SCAN, touch or overlap only slightly, and that functional can close a real gap."]}, "run_times": {"relaxation_and_ground_state": ["The learned potential PET-MAD, first guess at the structure, which DFT may not use (8 atoms): 11 s on 4 vCPUs (AMD EPYC).", "Our DFT code, r²SCAN single point, 4 runs (8 atoms): from 13 s (196 k-points, light settings) to 27 s (500 k-points) on 4 vCPUs (Intel Xeon), summing to 78 s.", "Our DFT code, r²SCAN relaxation (8 atoms, 256 k-points, 5 steps): 27 s on 4 vCPUs (Intel Xeon).", "Our DFT code, r²SCAN single point with band energies, 2 runs (8 atoms, 256 k-points): 11 s (bands at 108 k-points) and 16 s (bands at 273 k-points) on 16 vCPUs (Intel Xeon).", "Our DFT code, r²SCAN single point with band energies, 2 runs (8 atoms, 256 k-points): 22 s (bands at 13 k-points) and 23 s (bands at 14 k-points) on 4 vCPUs (Intel Xeon).", "Our DFT code, r²SCAN single point with density of states (8 atoms, 108 k-points, 864-point k-mesh for the density of states): 33 s on 4 vCPUs (Intel Xeon).", "Our DFT code, r²SCAN+SOC single point with density of states (8 atoms, 108 k-points, 864-point k-mesh for the density of states): 24 s on 16 vCPUs (Intel Xeon).", "Our DFT code, r²SCAN+SOC single point with band energies (8 atoms, 108 k-points, bands at 10 k-points): 9 s on 16 vCPUs (Intel Xeon).", "Together these used 29 vCPU-minutes."]}}